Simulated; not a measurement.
{"material": "amorphous La₀.₉Sr₀.₁O₁.₄₅ on Si", "family": "amorphous insulators on silicon, germanium and other cubic channels", "design": {"channel": "Si", "host": "La", "guest": "Sr", "share": 0.1, "nitrogen": 0}, "what": "one periodic stack of amorphous La₀.₉Sr₀.₁O₁.₄₅ and Si(001), with two interfaces", "formula": "La36Sr4O74Si88", "method": "A stack is periodic, with two abrupt interfaces on Si(001), and has no native oxide, interlayer, hydrogen or fixed charge. The insulator has just enough extra anions to take the electrons of the faces' cut bonds. The insulator was melted and quenched between the faces by the learned potential PET-MAD, with every mass set to 25 u, under restraints that keep the channel whole, its back bonds free of anions, the anions apart and the film unpolarised. Then r²SCAN relaxed it for up to about eight steps at one k-point, with the channel's inner planes held, and lined up the two sides by the potentials at their atoms. The insulator's edges are medians over 6 cells of the glass alone, which PET-MAD quenched and r²SCAN relaxed. They are from PBE0 with 1/ε∞ of exact exchange, in one snapshot of PET-MAD's zero-point and 300 K vibrations. The channel's edges are HSE06's at r²SCAN's lattice, with the valence edge raised as spin–orbit coupling raises r²SCAN's. The code is our DFT code, but for the channel's lattice and spin–orbit shift and the glass's ε∞, which are VASP's.", "check_against_measurements": {"summary": "This method failed its check, against internal photoemission from one group on 12 channels and photoemission from seven groups on silicon. Between channels, a change in the insulator's conduction edge over the channel's valence edge was 0.68 eV off (root mean square), where 0.5 was allowed and predicting no change gives 0.70. A change of insulator was 0.69 eV off for electrons, against 0.64, and 0.87 for holes, against 0.92. Without silica, both were about twice as far off as predicting no change. Against internal photoemission, the conduction edges of insulators other than silica lay 0.5 eV too low on silicon, on average, and 0.5 eV too high on germanium. Barriers for holes were 0.7 eV too high on average, and Al₂O₃'s and HfO₂'s on silicon 0.9 to 2.3 eV too high. Nine of the alloy channels weren't compared, SiGe among them. The channel's gap, which the barrier for electrons subtracts, is unchecked, as are the density, the permittivity and the bonds.", "properties": {}}, "caveats": ["The potential feels no long-range field, and it sets where the ions near the interface end up, and so the interface's dipole. Melting eight pairs again in r²SCAN moved their mean barriers by up to 0.7 eV, and the standard errors leave that out.", "A stack has a gap if r²SCAN gives it over 0.3 eV at its one k-point. The others are averaged in, and the mean is unsound if they are the majority.", "By our own rule, a cell is partly crystallised if its cations' strongest Bragg peak is over half a perfect crystal's. Glassy ones have 0.15 to 0.4 of it, and some lie between.", "The hybrid's gaps of these glasses can miss those of real films by about 2 eV either way. Silica's is 9.9 eV against a measured 8.9 (Afanas'ev and Stesmans, 2000)."], "against_photoemission": "This very pair wasn't compared. In the check's AlLaO₃ on Si, the insulator's conduction edge over the channel's valence edge is within 0.1 eV of one group's measured value, and the barrier for holes is 0.36 eV above what follows from that group's gap of the insulator. In the check's LaLuO₃ on Si, the insulator's conduction edge over the channel's valence edge is 0.12 eV below one group's measured value, and the barrier for holes is 0.21 eV above what follows from that group's gap of the insulator. In the check's LaScO₃ on Si, the insulator's conduction edge over the channel's valence edge is 0.18 eV below one group's measured value, and the barrier for holes is within 0.1 eV of what follows from that group's gap of the insulator. This design may miss by another amount.", "this_stack": {"electron_barrier_ev": 1.479, "hole_barrier_ev": 2.11, "r2scan_gap_at_one_k_point_ev": 1.18}, "mean_of_all_stacks": {"electron_barrier_ev": 1.346, "hole_barrier_ev": 2.245, "percent_with_a_gap": 90.0}, "partly_crystallised": false, "strongest_bragg_peak_of_the_cations": 0.389, "mean_atom_of_the_channel_faces": {"bonds_to_insulator_anions": 2.0, "bonds_to_insulator_cations": 0.0, "bonds_along_the_face": 0.0, "share_with_under_four_bonds": 0.0}, "largest_force_left_ev_angstrom": 0.349, "quench_ps": 14.1, "structure_from_learned_potential": {"lattice_angstrom": [[10.88, 0.0, 0.0], [0.0, 10.88, 0.0], [0.0, 0.0, 31.659]], "sites_fractional": [["Si", 0.9862, 0.971, 0.4329], ["Si", 0.2551, 0.2701, 0.4233], ["Si", 0.9747, 0.4824, 0.4272], ["Si", 0.2768, 0.7592, 0.4248], ["Si", 0.4747, 0.9839, 0.4308], ["Si", 0.769, 0.263, 0.4342], ["Si", 0.477, 0.4728, 0.4299], ["Si", 0.7584, 0.7738, 0.4361], ["Si", 0.1173, 0.381, 0.3829], ["Si", 0.3688, 0.1216, 0.3865], ["Si", 0.122, 0.8666, 0.3869], ["Si", 0.385, 0.6202, 0.384], ["Si", 0.6259, 0.367, 0.3899], ["Si", 0.8778, 0.1206, 0.3913], ["Si", 0.6253, 0.8807, 0.3896], ["Si", 0.8619, 0.6288, 0.3895], ["Si", 0.9965, 0.2449, 0.344], ["Si", 0.2451, 0.9965, 0.3438], ["Si", 0.9949, 0.7441, 0.3443], ["Si", 0.2498, 0.5025, 0.3423], ["Si", 0.4996, 0.2468, 0.3447], ["Si", 0.7511, 0.0024, 0.3455], ["Si", 0.5065, 0.7531, 0.3438], ["Si", 0.7445, 0.4983, 0.3453], ["Si", 0.125, 0.125, 0.3007], ["Si", 0.375, 0.375, 0.3007], ["Si", 0.125, 0.625, 0.3007], ["Si", 0.375, 0.875, 0.3007], ["Si", 0.625, 0.125, 0.3007], ["Si", 0.875, 0.375, 0.3007], ["Si", 0.625, 0.625, 0.3007], ["Si", 0.875, 0.875, 0.3007], ["Si", 0.0, 0.0, 0.2577], ["Si", 0.25, 0.25, 0.2577], ["Si", 0.0, 0.5, 0.2577], ["Si", 0.25, 0.75, 0.2577], ["Si", 0.5, 0.0, 0.2577], ["Si", 0.75, 0.25, 0.2577], ["Si", 0.5, 0.5, 0.2577], ["Si", 0.75, 0.75, 0.2577], ["Si", 0.125, 0.375, 0.2148], ["Si", 0.375, 0.125, 0.2148], ["Si", 0.125, 0.875, 0.2148], ["Si", 0.375, 0.625, 0.2148], ["Si", 0.625, 0.375, 0.2148], ["Si", 0.875, 0.125, 0.2148], ["Si", 0.625, 0.875, 0.2148], ["Si", 0.875, 0.625, 0.2148], ["Si", 0.0, 0.25, 0.1718], ["Si", 0.25, 0.0, 0.1718], ["Si", 0.0, 0.75, 0.1718], ["Si", 0.25, 0.5, 0.1718], ["Si", 0.5, 0.25, 0.1718], ["Si", 0.75, 0.0, 0.1718], ["Si", 0.5, 0.75, 0.1718], ["Si", 0.75, 0.5, 0.1718], ["Si", 0.125, 0.125, 0.1289], ["Si", 0.375, 0.375, 0.1289], ["Si", 0.125, 0.625, 0.1289], ["Si", 0.375, 0.875, 0.1289], ["Si", 0.625, 0.125, 0.1289], ["Si", 0.875, 0.375, 0.1289], ["Si", 0.625, 0.625, 0.1289], ["Si", 0.875, 0.875, 0.1289], ["Si", 0.0018, 0.9995, 0.0855], ["Si", 0.2505, 0.2498, 0.0869], ["Si", 0.9991, 0.5014, 0.0847], ["Si", 0.2499, 0.7499, 0.0849], ["Si", 0.502, 0.9993, 0.0854], ["Si", 0.7513, 0.2497, 0.0838], ["Si", 0.502, 0.4988, 0.0854], ["Si", 0.7523, 0.7488, 0.0864], ["Si", 0.1275, 0.3748, 0.0434], ["Si", 0.3784, 0.1288, 0.0438], ["Si", 0.1256, 0.8747, 0.0411], ["Si", 0.3771, 0.6256, 0.0423], ["Si", 0.6282, 0.3776, 0.0402], ["Si", 0.8817, 0.1255, 0.041], ["Si", 0.6301, 0.874, 0.043], ["Si", 0.877, 0.6299, 0.0411], ["Si", 0.0297, 0.2321, 0.9987], ["Si", 0.2391, 0.0198, 0.0017], ["Si", 0.982, 0.7718, 0.9965], ["Si", 0.2678, 0.4813, 0.0008], ["Si", 0.4793, 0.272, 0.9992], ["Si", 0.7733, 0.9795, 0.0006], ["Si", 0.5234, 0.7323, 0.0006], ["Si", 0.7351, 0.5243, 0.9979], ["La", 0.8957, 0.6296, 0.6756], ["O", 0.8749, 0.3736, 0.4417], ["O", 0.8425, 0.1703, 0.8552], ["O", 0.8791, 0.8649, 0.4478], ["O", 0.9243, 0.5987, 0.8654], ["La", 0.4655, 0.7203, 0.5027], ["La", 0.4595, 0.1975, 0.8177], ["O", 0.0317, 0.7188, 0.9521], ["O", 0.7808, 0.953, 0.7319], ["O", 0.9093, 0.4167, 0.7947], ["O", 0.5146, 0.2227, 0.9529], ["O", 0.335, 0.5776, 0.5497], ["La", 0.4838, 0.7445, 0.6359], ["O", 0.4477, 0.2336, 0.7], ["O", 0.2552, 0.3224, 0.6445], ["Sr", 0.0482, 0.749, 0.4931], ["La", 0.9459, 0.0254, 0.547], ["O", 0.9309, 0.9037, 0.8712], ["O", 0.2987, 0.8483, 0.8738], ["O", 0.6267, 0.9062, 0.8756], ["O", 0.4904, 0.6714, 0.7015], ["O", 0.9622, 0.4242, 0.6524], ["Sr", 0.0691, 0.2394, 0.6139], ["Sr", 0.8988, 0.3915, 0.5211], ["O", 0.0575, 0.5981, 0.7246], ["La", 0.2351, 0.4468, 0.5046], ["O", 0.745, 0.9531, 0.5691], ["O", 0.5803, 0.0565, 0.7867], ["O", 0.4497, 0.5182, 0.6288], ["O", 0.1079, 0.421, 0.5602], ["O", 0.2613, 0.724, 0.6468], ["La", 0.802, 0.7407, 0.8925], ["La", 0.7677, 0.7192, 0.5645], ["La", 0.0078, 0.0088, 0.7232], ["O", 0.6377, 0.6096, 0.8771], ["La", 0.234, 0.29, 0.7185], ["O", 0.7104, 0.4564, 0.674], ["La", 0.686, 0.4794, 0.8146], ["O", 0.1372, 0.1266, 0.9865], ["O", 0.4409, 0.0337, 0.5692], ["La", 0.3082, 0.4999, 0.8265], ["O", 0.504, 0.0306, 0.4781], ["La", 0.2957, 0.1051, 0.5182], ["O", 0.9839, 0.0304, 0.794], ["O", 0.9825, 0.8029, 0.5618], ["La", 0.6349, 0.1312, 0.7203], ["O", 0.6559, 0.3345, 0.757], ["O", 0.8766, 0.8768, 0.9827], ["La", 0.8659, 0.367, 0.723], ["La", 0.7878, 0.9545, 0.6479], ["La", 0.2313, 0.5186, 0.6148], ["O", 0.7301, 0.2212, 0.481], ["La", 0.0224, 0.2394, 0.8172], ["O", 0.7268, 0.749, 0.6368], ["La", 0.9595, 0.6276, 0.7932], ["O", 0.1583, 0.0637, 0.5691], ["O", 0.5564, 0.7003, 0.5639], ["O", 0.369, 0.2972, 0.5391], ["O", 0.1692, 0.8886, 0.7528], ["O", 0.2107, 0.5304, 0.9571], ["La", 0.9117, 0.0811, 0.9123], ["O", 0.3796, 0.6048, 0.8879], ["La", 0.6382, 0.761, 0.7468], ["La", 0.24, 0.2092, 0.912], ["La", 0.6226, 0.1063, 0.5397], ["O", 0.9636, 0.0345, 0.6227], ["La", 0.5241, 0.4578, 0.7055], ["O", 0.7221, 0.0355, 0.9567], ["Sr", 0.0001, 0.4934, 0.9268], ["O", 0.7615, 0.7657, 0.8121], ["O", 0.3756, 0.8683, 0.4411], ["O", 0.5373, 0.5998, 0.791], ["La", 0.2504, 0.6815, 0.7343], ["O", 0.7468, 0.4971, 0.5648], ["O", 0.4305, 0.8291, 0.7735], ["O", 0.5843, 0.251, 0.5957], ["O", 0.3745, 0.3796, 0.9853], ["O", 0.4722, 0.7888, 0.9567], ["O", 0.9996, 0.2743, 0.9504], ["O", 0.2951, 0.9775, 0.9566], ["O", 0.1037, 0.1011, 0.8754], ["La", 0.3571, 0.9874, 0.7329], ["O", 0.2889, 0.1524, 0.7762], ["La", 0.2638, 0.7446, 0.933], ["O", 0.698, 0.735, 0.4809], ["La", 0.5217, 0.4521, 0.5642], ["O", 0.0329, 0.2306, 0.7385], ["O", 0.1932, 0.2398, 0.4686], ["La", 0.4043, 0.1545, 0.63], ["O", 0.1877, 0.3502, 0.8592], ["O", 0.1803, 0.6621, 0.8067], ["O", 0.8762, 0.2181, 0.5645], ["O", 0.0264, 0.5309, 0.4726], ["O", 0.7933, 0.6057, 0.7404], ["La", 0.1294, 0.896, 0.6253], ["La", 0.1332, 0.9124, 0.8316], ["O", 0.5098, 0.3862, 0.8518], ["La", 0.7767, 0.3323, 0.6207], ["O", 0.6201, 0.6224, 0.9853], ["La", 0.5339, 0.4813, 0.9167], ["O", 0.3627, 0.3737, 0.4363], ["O", 0.3988, 0.1184, 0.8792], ["O", 0.7996, 0.1856, 0.679], ["O", 0.2194, 0.0483, 0.6741], ["O", 0.0554, 0.9904, 0.4777], ["O", 0.5007, 0.5218, 0.4778], ["O", 0.7835, 0.4865, 0.9518], ["La", 0.5156, 0.0058, 0.9278], ["O", 0.2508, 0.6938, 0.4706], ["La", 0.7762, 0.9819, 0.8151], ["La", 0.4873, 0.7652, 0.8431], ["O", 0.9717, 0.8346, 0.6719], ["O", 0.3168, 0.4653, 0.7497], ["O", 0.523, 0.9775, 0.675]]}, "structure_after_r2scan": {"lattice_angstrom": [[10.88, 0.0, 0.0], [0.0, 10.88, 0.0], [0.0, 0.0, 31.659]], "sites_fractional": [["Si", 0.9858, 0.9732, 0.4321], ["Si", 0.2546, 0.2742, 0.4227], ["Si", 0.9738, 0.4866, 0.4265], ["Si", 0.273, 0.7636, 0.4239], ["Si", 0.4709, 0.9889, 0.4292], ["Si", 0.7706, 0.2667, 0.433], ["Si", 0.4762, 0.4761, 0.4297], ["Si", 0.7566, 0.778, 0.4347], ["Si", 0.1171, 0.3844, 0.3825], ["Si", 0.3662, 0.1256, 0.3853], ["Si", 0.12, 0.8696, 0.3859], ["Si", 0.3833, 0.6234, 0.384], ["Si", 0.625, 0.3697, 0.3897], ["Si", 0.8785, 0.1235, 0.3908], ["Si", 0.6236, 0.8853, 0.3889], ["Si", 0.8599, 0.6312, 0.3888], ["Si", 0.9977, 0.2465, 0.3436], ["Si", 0.2452, 0.9973, 0.3431], ["Si", 0.9944, 0.7445, 0.3439], ["Si", 0.2507, 0.5036, 0.342], ["Si", 0.4999, 0.2487, 0.3443], ["Si", 0.7523, 0.0038, 0.3449], ["Si", 0.5066, 0.7541, 0.3436], ["Si", 0.7446, 0.4987, 0.3448], ["Si", 0.125, 0.125, 0.3007], ["Si", 0.375, 0.375, 0.3007], ["Si", 0.125, 0.625, 0.3007], ["Si", 0.375, 0.875, 0.3007], ["Si", 0.625, 0.125, 0.3007], ["Si", 0.875, 0.375, 0.3007], ["Si", 0.625, 0.625, 0.3007], ["Si", 0.875, 0.875, 0.3007], ["Si", 0.0, 0.0, 0.2577], ["Si", 0.25, 0.25, 0.2577], ["Si", 0.0, 0.5, 0.2577], ["Si", 0.25, 0.75, 0.2577], ["Si", 0.5, 0.0, 0.2577], ["Si", 0.75, 0.25, 0.2577], ["Si", 0.5, 0.5, 0.2577], ["Si", 0.75, 0.75, 0.2577], ["Si", 0.125, 0.375, 0.2148], ["Si", 0.375, 0.125, 0.2148], ["Si", 0.125, 0.875, 0.2148], ["Si", 0.375, 0.625, 0.2148], ["Si", 0.625, 0.375, 0.2148], ["Si", 0.875, 0.125, 0.2148], ["Si", 0.625, 0.875, 0.2148], ["Si", 0.875, 0.625, 0.2148], ["Si", 0.0, 0.25, 0.1718], ["Si", 0.25, 0.0, 0.1718], ["Si", 0.0, 0.75, 0.1718], ["Si", 0.25, 0.5, 0.1718], ["Si", 0.5, 0.25, 0.1718], ["Si", 0.75, 0.0, 0.1718], ["Si", 0.5, 0.75, 0.1718], ["Si", 0.75, 0.5, 0.1718], ["Si", 0.125, 0.125, 0.1289], ["Si", 0.375, 0.375, 0.1289], ["Si", 0.125, 0.625, 0.1289], ["Si", 0.375, 0.875, 0.1289], ["Si", 0.625, 0.125, 0.1289], ["Si", 0.875, 0.375, 0.1289], ["Si", 0.625, 0.625, 0.1289], ["Si", 0.875, 0.875, 0.1289], ["Si", 0.002, 0.999, 0.0864], ["Si", 0.2516, 0.248, 0.0873], ["Si", 0.9999, 0.4995, 0.085], ["Si", 0.2508, 0.7481, 0.0854], ["Si", 0.5027, 0.9979, 0.0856], ["Si", 0.7521, 0.2486, 0.0844], ["Si", 0.5019, 0.4979, 0.0857], ["Si", 0.7526, 0.7473, 0.0866], ["Si", 0.1278, 0.3714, 0.044], ["Si", 0.3775, 0.1251, 0.0442], ["Si", 0.1234, 0.8711, 0.043], ["Si", 0.3751, 0.6224, 0.0426], ["Si", 0.6267, 0.3741, 0.0413], ["Si", 0.8821, 0.1241, 0.0419], ["Si", 0.6278, 0.8699, 0.0433], ["Si", 0.8752, 0.6251, 0.0417], ["Si", 0.0331, 0.2265, 0.9993], ["Si", 0.2379, 0.0121, 0.0033], ["Si", 0.9812, 0.7674, 0.9983], ["Si", 0.2675, 0.4763, 0.0009], ["Si", 0.4786, 0.2692, 0.0001], ["Si", 0.7742, 0.9763, 0.0027], ["Si", 0.5224, 0.7253, 0.0008], ["Si", 0.7327, 0.5188, 0.9986], ["La", 0.8724, 0.6342, 0.672], ["O", 0.8748, 0.3779, 0.4414], ["O", 0.8497, 0.1668, 0.8619], ["O", 0.8786, 0.8671, 0.4462], ["O", 0.9322, 0.5999, 0.8677], ["La", 0.4611, 0.7264, 0.501], ["La", 0.4582, 0.1459, 0.8224], ["O", 0.0322, 0.7146, 0.9542], ["O", 0.7648, 0.9625, 0.7329], ["O", 0.8879, 0.4106, 0.7953], ["O", 0.5193, 0.2203, 0.9544], ["O", 0.3307, 0.5866, 0.5477], ["La", 0.4721, 0.77, 0.6344], ["O", 0.4674, 0.281, 0.6864], ["O", 0.2447, 0.3336, 0.6424], ["Sr", 0.044, 0.7541, 0.495], ["La", 0.9357, 0.0397, 0.5467], ["O", 0.9327, 0.8968, 0.8733], ["O", 0.2942, 0.8321, 0.8711], ["O", 0.6256, 0.9065, 0.879], ["O", 0.4571, 0.7317, 0.7059], ["O", 0.9494, 0.4259, 0.6492], ["Sr", 0.0615, 0.2536, 0.6115], ["Sr", 0.8886, 0.4104, 0.5218], ["O", 0.0295, 0.5745, 0.7222], ["La", 0.2297, 0.4511, 0.5042], ["O", 0.7384, 0.9658, 0.5668], ["O", 0.6464, 0.1536, 0.7977], ["O", 0.4402, 0.5462, 0.6295], ["O", 0.0978, 0.4398, 0.5589], ["O", 0.2403, 0.7348, 0.6453], ["La", 0.7987, 0.7342, 0.8918], ["La", 0.7562, 0.7384, 0.565], ["La", 0.0088, 0.0124, 0.7252], ["O", 0.6376, 0.5957, 0.8755], ["La", 0.2461, 0.2825, 0.7151], ["O", 0.7022, 0.4936, 0.6634], ["La", 0.6644, 0.4484, 0.8097], ["O", 0.1382, 0.1194, 0.9869], ["O", 0.4348, 0.0398, 0.5666], ["La", 0.3087, 0.4943, 0.8224], ["O", 0.4968, 0.0371, 0.4765], ["La", 0.2879, 0.1089, 0.5181], ["O", 0.9803, 0.029, 0.7956], ["O", 0.9728, 0.8144, 0.5626], ["La", 0.6126, 0.1573, 0.7245], ["O", 0.6577, 0.3661, 0.7438], ["O", 0.8772, 0.8741, 0.9847], ["La", 0.8773, 0.3713, 0.7212], ["La", 0.7743, 0.9729, 0.6514], ["La", 0.2237, 0.5312, 0.6133], ["O", 0.7305, 0.2223, 0.4791], ["La", 0.0104, 0.2394, 0.8199], ["O", 0.7054, 0.7709, 0.6374], ["La", 0.9423, 0.6207, 0.7945], ["O", 0.148, 0.0691, 0.5685], ["O", 0.5446, 0.7217, 0.563], ["O", 0.3539, 0.3038, 0.5406], ["O", 0.1681, 0.8816, 0.7542], ["O", 0.207, 0.5216, 0.9574], ["La", 0.9191, 0.0702, 0.9159], ["O", 0.3788, 0.5894, 0.8877], ["La", 0.6446, 0.7745, 0.7483], ["La", 0.2362, 0.2158, 0.9112], ["La", 0.6157, 0.1156, 0.5368], ["O", 0.9495, 0.0502, 0.623], ["La", 0.5224, 0.4885, 0.7022], ["O", 0.7237, 0.0354, 0.9595], ["Sr", 0.9944, 0.4901, 0.9288], ["O", 0.7649, 0.7658, 0.8141], ["O", 0.3727, 0.8728, 0.4393], ["O", 0.5233, 0.6034, 0.7904], ["La", 0.2131, 0.6659, 0.7288], ["O", 0.7343, 0.5155, 0.5633], ["O", 0.499, 0.9116, 0.7867], ["O", 0.5776, 0.2631, 0.59], ["O", 0.3752, 0.3764, 0.9854], ["O", 0.4717, 0.7792, 0.9566], ["O", 0.0034, 0.2711, 0.9516], ["O", 0.2951, 0.9586, 0.9602], ["O", 0.1082, 0.0942, 0.876], ["La", 0.3574, 0.952, 0.7255], ["O", 0.3575, 0.1449, 0.7585], ["La", 0.2637, 0.7338, 0.9314], ["O", 0.6952, 0.7417, 0.4795], ["La", 0.5171, 0.4693, 0.5656], ["O", 0.0415, 0.2335, 0.7412], ["O", 0.1901, 0.2428, 0.4673], ["La", 0.4047, 0.1704, 0.6264], ["O", 0.186, 0.3403, 0.8544], ["O", 0.1657, 0.6489, 0.8017], ["O", 0.8698, 0.2344, 0.5633], ["O", 0.0241, 0.5382, 0.4715], ["O", 0.7814, 0.6137, 0.7384], ["La", 0.1123, 0.9069, 0.6251], ["La", 0.122, 0.9007, 0.8335], ["O", 0.4911, 0.363, 0.849], ["La", 0.7631, 0.3373, 0.6219], ["O", 0.618, 0.6152, 0.9859], ["La", 0.5331, 0.4645, 0.9133], ["O", 0.363, 0.3762, 0.4361], ["O", 0.3908, 0.1021, 0.8876], ["O", 0.781, 0.1976, 0.6812], ["O", 0.2093, 0.0531, 0.6769], ["O", 0.052, 0.9928, 0.4775], ["O", 0.5011, 0.5259, 0.4774], ["O", 0.781, 0.4786, 0.9529], ["La", 0.5164, 0.9991, 0.9332], ["O", 0.2451, 0.7019, 0.47], ["La", 0.7713, 0.9899, 0.818], ["La", 0.4947, 0.7587, 0.8447], ["O", 0.9594, 0.8436, 0.6732], ["O", 0.3091, 0.4713, 0.7438], ["O", 0.509, 0.0007, 0.6693]]}, "definitions": "The barrier for holes is the channel's valence edge less the insulator's, and that for electrons is the insulator's conduction edge less the channel's. By our own rule, the glass's valence edge passes over one filled level for every 20 anions, which in oxides usually puts it 0.2 to 0.7 eV under the highest, and with nitrogen can put it further. Its conduction edge passes over up to as many empty levels that are spread over fewer than ten atoms.", "run_times": ["r²SCAN and HSE06 on the channel's crystal in our DFT code (8 atoms): 26 s on 16 vCPUs (Intel Xeon).", "melt, quench and vibrations of the glass with PET-MAD, 6 runs (93 atoms): 1,514 to 1,642 s each on 4 vCPUs (AMD EPYC).", "r²SCAN relaxation of the glass in our DFT code, 6 runs (93 atoms): 165 to 1,077 s each on 16 vCPUs (AMD EPYC, Intel Xeon).", "levels of the glass in our DFT code, once with HSE06 and twice with dielectric-dependent PBE0, 6 runs (93 atoms): 235 to 712 s each on 16 vCPUs (AMD EPYC, Intel Xeon).", "melt and quench of the insulator on the channel with PET-MAD, 10 runs (202 atoms): 482 to 1,127 s each on 16 vCPUs (AMD EPYC, Intel Xeon).", "r²SCAN relaxation of the stack in our DFT code, 10 runs (202 atoms): 127 to 354 s each on 16 vCPUs (AMD EPYC, Intel Xeon)."]}